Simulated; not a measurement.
{"material": "amorphous Y₀.₉Ca₀.₁O₁.₄₅ on GaN", "family": "amorphous insulators on GaN and silicon carbide", "design": {"channel": "GaN", "host": "Y", "guest": "Ca", "share": 0.1, "nitrogen": 0}, "what": "one cell of amorphous Y₀.₉Ca₀.₁O₁.₄₅", "formula": "Ca4Y36O58", "method": "Quenched from the melt with the learned potential PET-MAD, which also gave the vibrations, and relaxed with its cell in r²SCAN (our DFT code). The gap with vibrations is from one snapshot, so its difference from the gap at rest is noisy. A gap is at Γ. It passes over one filled level for every 20 anions, and up to as many empty ones that are spread over fewer than ten atoms. The optical permittivity is from r²SCAN in VASP.", "check_against_measurements": {"summary": "Barriers for holes were compared with 18 photoemission values from three groups, mostly of simple oxides on GaN. A change of insulator within one group's values was 0.63 eV off, against 1.03 eV for predicting no change, but among the metal oxides alone it was hardly better than predicting no change. Barriers for electrons failed the same check (1.6 eV off, no better than no change), and oxynitrides, the interface's own dipole and the other properties are unchecked.", "properties": {"barrier for holes": {"bar": "missed, with an error in a change of 0.63 eV, where 0.5 was allowed and predicting no change gives 1.03", "least_change_taken_as_resolved": "0.65 eV"}}, "failed": {"barrier for electrons": "an error in a change of 1.63 eV, against a bar of 0.50 and 1.60 for predicting no change"}}, "known_limit": "Against 12 measured cases on GaN and SiC, ten of this method's conduction edges were within about 0.8 eV, as often high as low. MgO's was about 3 eV too low, and that of an oxide of Al and Ti 1.5 eV too high. So a change in the barrier for electrons between insulators was no better than predicting none.", "caveats": ["By our own rule, a cell is partly crystallised if its cations' strongest Bragg peak is over half a perfect crystal's. Glassy ones have 0.15 to 0.4 of it, and some lie between.", "The hybrid's gaps of these glasses can miss those of real films by about 2 eV either way. Silica's is 9.9 eV against a measured 8.9 (Afanas'ev and Stesmans, 2000), and MgO's barriers on GaN are 2.3 eV for holes and 0.1 for electrons, against a measured 1.2 and 2.8 (Supardan and colleagues, 2019)."], "quench_ps": 13.8, "partly_crystallised": false, "density_g_cm3": 4.76, "optical_permittivity_zz": 3.72, "gap_ev": {"r2scan": 3.843, "hse06": 4.84, "dielectric_dependent_pbe0": 5.738, "dielectric_dependent_pbe0_with_vibrations": 5.468}, "cations": {"Ca": {"anions_around": 6.0, "median_bond_angstrom": 2.367}, "Y": {"anions_around": 6.111, "median_bond_angstrom": 2.285}}, "largest_force_left_ev_angstrom": 0.014, "structure_from_learned_potential": {"lattice_angstrom": [[11.497, 0.0, 0.0], [0.0, 11.497, 0.0], [0.0, 0.0, 11.497]], "sites_fractional": [["Ca", 0.171, 0.0003, 0.5556], ["O", 0.0685, 0.9701, 0.877], ["O", 0.3318, 0.1182, 0.137], ["Y", 0.9435, 0.5924, 0.8338], ["Y", 0.4751, 0.7691, 0.3452], ["Y", 0.2362, 0.2887, 0.1565], ["Y", 0.1864, 0.5569, 0.0016], ["Y", 0.9575, 0.3133, 0.0049], ["O", 0.6946, 0.9139, 0.4545], ["O", 0.8336, 0.3714, 0.2593], ["O", 0.9161, 0.8469, 0.3828], ["Y", 0.21, 0.8257, 0.8515], ["O", 0.4448, 0.1766, 0.5769], ["Y", 0.4685, 0.665, 0.8929], ["O", 0.5813, 0.5952, 0.0383], ["Y", 0.2702, 0.2628, 0.5813], ["Y", 0.8546, 0.9995, 0.4938], ["O", 0.5986, 0.1565, 0.3587], ["Y", 0.5, 0.3084, 0.4311], ["Y", 0.2967, 0.5298, 0.3814], ["O", 0.354, 0.3717, 0.288], ["O", 0.586, 0.3503, 0.0535], ["Y", 0.2355, 0.5725, 0.6382], ["O", 0.5937, 0.4055, 0.2944], ["Y", 0.7783, 0.3014, 0.664], ["Y", 0.7574, 0.7411, 0.3742], ["O", 0.9961, 0.9217, 0.5973], ["O", 0.302, 0.7102, 0.9978], ["Y", 0.2852, 0.0268, 0.3063], ["Y", 0.7078, 0.1359, 0.9341], ["Ca", 0.4536, 0.317, 0.8968], ["O", 0.938, 0.2347, 0.8263], ["Y", 0.6707, 0.8553, 0.8019], ["O", 0.8477, 0.8818, 0.1312], ["Y", 0.3964, 0.0691, 0.7675], ["Y", 0.9703, 0.252, 0.3204], ["O", 0.8894, 0.6093, 0.4483], ["Y", 0.5598, 0.0389, 0.5133], ["O", 0.1376, 0.2336, 0.9885], ["O", 0.2823, 0.9212, 0.6925], ["Y", 0.4783, 0.4791, 0.1573], ["O", 0.4213, 0.9222, 0.455], ["O", 0.3262, 0.4235, 0.041], ["O", 0.0575, 0.3641, 0.183], ["O", 0.5407, 0.957, 0.6897], ["Y", 0.6821, 0.4578, 0.9285], ["Y", 0.0371, 0.7501, 0.4879], ["O", 0.7843, 0.6266, 0.2227], ["O", 0.5699, 0.8356, 0.9583], ["O", 0.3773, 0.6348, 0.2477], ["O", 0.1054, 0.8876, 0.0975], ["O", 0.0751, 0.4577, 0.8887], ["Y", 0.128, 0.2908, 0.8016], ["O", 0.1367, 0.5795, 0.461], ["Y", 0.9844, 0.4853, 0.5652], ["Y", 0.7017, 0.7374, 0.0849], ["O", 0.6253, 0.0832, 0.1088], ["O", 0.617, 0.6328, 0.44], ["O", 0.3171, 0.971, 0.9276], ["O", 0.6439, 0.3829, 0.5416], ["O", 0.3688, 0.43, 0.5341], ["O", 0.8199, 0.2111, 0.0686], ["O", 0.0652, 0.7117, 0.9187], ["O", 0.7989, 0.1118, 0.6324], ["O", 0.6256, 0.8142, 0.2405], ["Y", 0.9374, 0.5287, 0.1854], ["O", 0.0539, 0.6484, 0.6658], ["Y", 0.9406, 0.8581, 0.9675], ["Ca", 0.7102, 0.991, 0.25], ["O", 0.1085, 0.1109, 0.2172], ["Y", 0.6785, 0.2575, 0.1938], ["O", 0.9007, 0.3365, 0.4856], ["Y", 0.9998, 0.9491, 0.2447], ["O", 0.3675, 0.6688, 0.5089], ["O", 0.6842, 0.2957, 0.8292], ["O", 0.1178, 0.1486, 0.6678], ["Y", 0.1742, 0.0534, 0.0248], ["O", 0.2287, 0.1511, 0.4354], ["O", 0.5159, 0.1147, 0.9023], ["Y", 0.2348, 0.7656, 0.1735], ["O", 0.3193, 0.6885, 0.7609], ["O", 0.1461, 0.4037, 0.6439], ["O", 0.1127, 0.6131, 0.1661], ["O", 0.8784, 0.0875, 0.3265], ["Y", 0.9589, 0.0617, 0.748], ["O", 0.3804, 0.8861, 0.207], ["O", 0.5618, 0.7176, 0.7267], ["Ca", 0.5427, 0.5441, 0.6169], ["O", 0.8666, 0.4895, 0.006], ["O", 0.5209, 0.4936, 0.8226], ["Y", 0.4677, 0.9915, 0.0535], ["O", 0.1573, 0.877, 0.3552], ["O", 0.8541, 0.4753, 0.7091], ["Y", 0.7405, 0.4708, 0.3995], ["O", 0.8106, 0.9813, 0.8633], ["O", 0.8046, 0.7287, 0.9002], ["Y", 0.4193, 0.8093, 0.6291], ["O", 0.3145, 0.2451, 0.7767]]}, "structure_after_r2scan": {"lattice_angstrom": [[11.307, 0.255, -0.574], [0.255, 11.549, 0.195], [-0.574, 0.195, 11.496]], "sites_fractional": [["Ca", 0.1367, 0.0256, 0.5566], ["O", 0.058, 0.953, 0.8817], ["O", 0.3456, 0.1068, 0.1506], ["Y", 0.9119, 0.6024, 0.8411], ["Y", 0.4901, 0.7592, 0.3496], ["Y", 0.2603, 0.2783, 0.1358], ["Y", 0.171, 0.5344, 0.0027], ["Y", 0.9627, 0.3142, 0.9881], ["O", 0.6958, 0.9141, 0.4526], ["O", 0.875, 0.3762, 0.2878], ["O", 0.9191, 0.865, 0.3944], ["Y", 0.1648, 0.7943, 0.8169], ["O", 0.4072, 0.1578, 0.4705], ["Y", 0.4548, 0.67, 0.8771], ["O", 0.5798, 0.588, 0.021], ["Y", 0.2705, 0.2613, 0.5583], ["Y", 0.8431, 0.0236, 0.4873], ["O", 0.6399, 0.1599, 0.3757], ["Y", 0.5096, 0.3142, 0.4108], ["Y", 0.2839, 0.5403, 0.3551], ["O", 0.3642, 0.3824, 0.2646], ["O", 0.5943, 0.3408, 0.0515], ["Y", 0.3202, 0.5375, 0.6367], ["O", 0.6161, 0.4042, 0.2863], ["Y", 0.7697, 0.313, 0.6766], ["Y", 0.7777, 0.7456, 0.369], ["O", 0.9802, 0.9367, 0.6131], ["O", 0.2895, 0.6776, 0.9709], ["Y", 0.2994, 0.0246, 0.3292], ["Y", 0.6996, 0.1415, 0.9542], ["Ca", 0.4554, 0.306, 0.8803], ["O", 0.9229, 0.2435, 0.816], ["Y", 0.6534, 0.8722, 0.813], ["O", 0.8468, 0.8688, 0.1452], ["Y", 0.3722, 0.0375, 0.7947], ["Y", 0.0141, 0.231, 0.2888], ["O", 0.9149, 0.6269, 0.4588], ["Y", 0.5676, 0.0414, 0.518], ["O", 0.1461, 0.2153, 0.9728], ["O", 0.2556, 0.9193, 0.6855], ["Y", 0.4863, 0.4726, 0.143], ["O", 0.4363, 0.9141, 0.4494], ["O", 0.3278, 0.4075, 0.0157], ["O", 0.0789, 0.3645, 0.1522], ["O", 0.5129, 0.9698, 0.6887], ["Y", 0.6762, 0.4558, 0.9187], ["Y", 0.0491, 0.7693, 0.5144], ["O", 0.7923, 0.6199, 0.2285], ["O", 0.5567, 0.8349, 0.9591], ["O", 0.3952, 0.6314, 0.2391], ["O", 0.0985, 0.877, 0.1134], ["O", 0.0553, 0.4536, 0.8685], ["Y", 0.1302, 0.2849, 0.7893], ["O", 0.1621, 0.5983, 0.4916], ["Y", 0.021, 0.5145, 0.5909], ["Y", 0.6971, 0.7303, 0.0836], ["O", 0.6346, 0.0909, 0.1242], ["O", 0.6486, 0.6409, 0.4407], ["O", 0.313, 0.9403, 0.9491], ["O", 0.6379, 0.3938, 0.5368], ["O", 0.3616, 0.4104, 0.5003], ["O", 0.8401, 0.2193, 0.0778], ["O", 0.0493, 0.6984, 0.945], ["O", 0.7693, 0.115, 0.6286], ["O", 0.6162, 0.8211, 0.2236], ["Y", 0.9475, 0.5203, 0.1913], ["O", 0.0279, 0.6789, 0.6961], ["Y", 0.9333, 0.8563, 0.984], ["Ca", 0.7227, 0.9797, 0.2543], ["O", 0.1181, 0.0966, 0.2039], ["Y", 0.7088, 0.2536, 0.2112], ["O", 0.8883, 0.3921, 0.5567], ["Y", 0.0105, 0.9447, 0.2581], ["O", 0.4036, 0.657, 0.5018], ["O", 0.6582, 0.2905, 0.8304], ["O", 0.0844, 0.1547, 0.6731], ["Y", 0.1741, 0.0321, 0.0312], ["O", 0.1553, 0.1834, 0.4249], ["O", 0.5085, 0.0979, 0.9178], ["Y", 0.2519, 0.7537, 0.1357], ["O", 0.3042, 0.6957, 0.7324], ["O", 0.1826, 0.4082, 0.6535], ["O", 0.1445, 0.5961, 0.1906], ["O", 0.89, 0.0963, 0.3164], ["Y", 0.9383, 0.063, 0.7559], ["O", 0.3629, 0.881, 0.2164], ["O", 0.5542, 0.7336, 0.727], ["Ca", 0.6032, 0.5732, 0.6221], ["O", 0.866, 0.4908, 0.01], ["O", 0.4789, 0.4996, 0.7884], ["Y", 0.4765, 0.9795, 0.0771], ["O", 0.1599, 0.9047, 0.4012], ["O", 0.7647, 0.5036, 0.7571], ["Y", 0.7617, 0.4736, 0.4117], ["O", 0.7988, 0.9918, 0.8787], ["O", 0.7915, 0.7409, 0.9108], ["Y", 0.3997, 0.8171, 0.6127], ["O", 0.3208, 0.218, 0.7506]]}, "run_times": ["r²SCAN and HSE06 on the channel's crystal in our DFT code (4 atoms): 11 s on 16 vCPUs (Intel Xeon).", "melt, quench and vibrations of the glass with PET-MAD, 6 runs (98 atoms): 1,443 to 2,080 s each on 4 vCPUs (AMD EPYC).", "r²SCAN relaxation of the glass in our DFT code, 6 runs (98 atoms): 178 to 761 s each on 16 vCPUs (Intel Xeon).", "levels of the glass in our DFT code, once with HSE06 and twice with dielectric-dependent PBE0, 6 runs (98 atoms): 370 to 592 s each on 16 vCPUs (Intel Xeon).", "melt and quench of the insulator on the channel with PET-MAD, 10 runs (280 atoms): 638 to 1,789 s each on 16 vCPUs (AMD EPYC, Intel Xeon).", "r²SCAN relaxation of the stack in our DFT code, 10 runs (370 atoms): 399 to 943 s each on 16 vCPUs (Intel Xeon)."]}